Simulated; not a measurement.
{"formula": "Y0.5Sr0.5Ge", "space_group": "Cmcm", "property": "random alloy", "of": {"alloy": "Y1-xSrxGe", "x": 0.5}, "method": {"name": "r²SCAN on a special quasirandom cell of 60 atoms, at 0 K and without the entropy of mixing", "program": "The DFT code, and icet 4.0 for the arrangement", "known_error": "We have no test on such alloys, and in our tests on eight alloys of two metals, the mixing energy missed the measured or fitted one by 17 meV per atom on average, and by 48 in Cu–Au."}, "notes": ["Neither end member was found to have moments, and the cell was calculated without spin."], "values": {"mixing_energy_meV_per_atom": 77.7, "interaction_parameter_eV_per_shared_site": 0.622, "formation_energy_eV_per_atom": -0.772, "density_g_per_cm3": 5.24, "volume_Å3_per_atom": 25.5, "volume_above_vegards_law_percent": -0.6}, "structure": {"cell": {"a": 4.53, "b": 11.074, "c": 4.068}, "sites": [[{"Y": 0.5, "Sr": 0.5}, "4c", 0, 0.1378, 0.25], ["Ge", "4c", 0, 0.4212, 0.25]], "relaxed_in": "r²SCAN", "starting_structure": "one between the relaxed YGe and SrGe, both begun in the structure of YGe, which is a calculated one from the Materials Project"}, "ground_state": {"method": "r²SCAN", "program": "dft", "energy_above_hull_meV_per_atom": 78}, "notes_on_the_results": {"notes": ["The mixing energy takes the end members on the cell's own k-points, and would be 78.0 meV per atom with them on their usual meshes. In our tests on small cells of metals, the k-points left errors of up to 4 meV per atom in the mixing energy.", "The structure is the supercell's average, in YGe's symmetry, and the atoms lie up to 0.39 Å from its sites. A learned potential took the relaxation's first steps, and DFT finished it.", "The formation energy is relative to fcc Sr (ferromagnetic in r²SCAN, unlike the real metal; the moments lower that metal by about 8 meV per Sr atom), hcp Y (ferromagnetic in r²SCAN, unlike the real metal; the moments lower that metal by about 40 meV per Y atom) and diamond Ge."]}, "run_times": {"this_property": ["r²SCAN single point, 10 runs: from 5 s (4 atoms, 120 k-points, spin-polarised) to 14 s (4 atoms, 420 k-points, spin-polarised, light settings) on 4 vCPUs (AMD EPYC), summing to 90 s.", "r²SCAN single point, 3 runs: from 5 s (8 atoms, 256 k-points, spin-polarised, light settings) to 13 s (4 atoms, 1,200 k-points) on 16 vCPUs (AMD EPYC), summing to 24 s.", "r²SCAN relaxation (4 atoms, 400 k-points, 5 steps): 10 s on 4 vCPUs (AMD EPYC).", "r²SCAN relaxation (4 atoms, 2,304 k-points, 5 steps): 13 s on 16 vCPUs (AMD EPYC).", "r²SCAN single point with band energies (4 atoms, 480 k-points, bands at 401 k-points): 10 s on 4 vCPUs (AMD EPYC).", "The learned potential PET-MAD, first guess at the structure, which DFT may not use (4 atoms): 15 s on 4 vCPUs (AMD EPYC).", "r²SCAN single point, 4 runs (4 atoms): from 6 s (270 k-points, light settings) to 9 s (270 k-points, spin-polarised, light settings) on 4 vCPUs (AMD EPYC), summing to 33 s.", "r²SCAN single point, 2 runs: 19 s (4 atoms, 1,200 k-points) and 4.0 min (60 atoms, 80 k-points) on 16 vCPUs (AMD EPYC).", "r²SCAN relaxation, 3 runs (4 atoms): from 8 s (144 k-points, 2 steps) to 17 s (336 k-points, 5 steps) on 4 vCPUs (AMD EPYC), summing to 37 s.", "r²SCAN relaxation, 2 runs (5 steps): 16 s (4 atoms, 1,920 k-points) and 3.6 min (60 atoms, 36 k-points) on 16 vCPUs (AMD EPYC).", "r²SCAN single point with band energies, 3 runs (4 atoms, 384 k-points): from 8 s (bands at 31 k-points) to 16 s (bands at 304 k-points) on 4 vCPUs (AMD EPYC), summing to 33 s.", "r²SCAN single point with band energies (4 atoms, 384 k-points, bands at 1,075 k-points): 11 s on 16 vCPUs (AMD EPYC).", "The learned potential PET-MAD, relaxations of the shaken end members, with the choice of their supercell (60 atoms): 36 s on 4 vCPUs (AMD EPYC).", "icet and the learned potential PET-MAD, search for a special quasirandom structure, and its relaxation to start DFT from (60 atoms): 41 s on 4 vCPUs (AMD EPYC).", "Together these used 2.7 vCPU-hours.", "Its runs, timed or not, include those on its pure end members."]}}